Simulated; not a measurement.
{"formula": "KI", "space_group": "Fm-3m", "property": "the optical frequencies, with the atoms that move in each", "method": {"name": "lattice dynamics at Γ, starting from the crystal as relaxed in SCAN", "program": "VASP 6.6.1", "run_in": "SCAN", "as_run": ["VASP calculated the vibrations at Γ from displacements in SCAN, for the relaxed crystal."], "in_general": "The harmonic frequencies at the zone centre of the primitive cell are calculated in the ground state's own method and magnetic order, for a metal or an insulator. They leave out the longitudinal shift, anharmonicity and the rest of the zone, so they can't show that a crystal is stable. Against 15 or more crystals' measurements, r²SCAN's and HSE06's highest frequency was typically 2 or 3% off, more if soft. Our DFT code gives the force constants, or VASP the forces on displaced atoms, from which our own scripts take them. The scripts impose the crystal's symmetry and the acoustic sum rule, and find the modes."}, "notes": ["VASP calculated the vibrations at Γ from displacements in SCAN, for the relaxed crystal."], "structure": {"cell": {"a": 7.052}, "sites": [["K", "4a", 0, 0, 0], ["I", "4b", 0.5, 0.5, 0.5]], "relaxed_in": "SCAN", "starting_structure": "a measured one from the Crystallography Open Database"}, "values": {"lowest_optical_vibration_at_Γ_in_cm⁻¹": 103, "highest_vibration_at_Γ_without_the_longitudinal_shift_in_cm⁻¹": 103}, "notes_on_the_results": {"notes": ["Optical vibrations at Γ in cm⁻¹: 103 (×3). Its kinetic energy is 76% K and 24% I. In a polar crystal these are the transverse frequencies.", "Each element's frequency in cm⁻¹, if one of its atoms moved in every primitive cell, all in step, with the other atoms held, as a root mean square over sites and directions: K 90 and I 50. The root mean square of all the frequencies at Γ, with the three acoustic ones as zero, is 73 cm⁻¹."]}, "run_times": {"this_calculation": ["VASP, SCAN forces in one displaced cell for Γ phonons, 2 runs (2 atoms, 5×5×5 k-mesh): 18 to 26 s each on 16 vCPUs (AMD EPYC)."]}}